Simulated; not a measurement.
{"formula": "Ba2Pd4PtSb3", "space_group": "P-4m2", "property": "Mössbauer parameters", "of": {"nucleus": "121Sb"}, "method": {"name": "r²SCAN", "program": "dft", "known_error": "In our tests its isomer shifts missed 16 measured ones by 0.5 mm/s on average, and its quadrupole couplings missed 83 measured ones of various elements, three of them Sb's, by 10% in the median."}, "notes": ["The parameters are for atoms at rest. Velocities are for the γ ray of 37.13 keV. The coupling is eQVzz, for the ground level's tabulated quadrupole moment Q of −543 mb (Stone, IAEA, INDC(NDS)-0833, 2021). A site's number counts its element's sites in the structure's order.", "The isomer shift is against InSb, from the density at the nucleus by a straight line that is fitted to the measured shifts of 16 sites. In our tests that line put InSb itself at +0.47 mm/s, and not at zero. How well it ranks similar crystals hasn't been tested.", "Spin–orbit coupling is left out, which can move the gradients at and beside Pt and Sb. In our tests it moved some heavy elements' by next to nothing, and Bi's in Bi₂Se₃ by over half."], "values": {"sites": {"Sb1": {"isomer_shift_mm_per_s": 0.13, "quadrupole_coupling_mm_per_s": 7.43, "Vzz_1e21_V_per_m2": -17.0, "asymmetry": 0, "Vzz_axis": "along c"}, "Sb2": {"isomer_shift_mm_per_s": 1.02, "quadrupole_coupling_mm_per_s": -1.1, "Vzz_1e21_V_per_m2": 2.51, "asymmetry": 0.4, "Vzz_axis": "along c (towards a neighbouring Pd)"}}, "mean_isomer_shift_mm_per_s": 0.72}, "structure": {"cell": {"a": 4.68, "c": 10.751}, "sites": [["Ba", "2g", 0, 0.5, 0.2583], ["Pd", "1a", 0, 0, 0], ["Pd", "1b", 0.5, 0.5, 0], ["Pd", "2g", 0, 0.5, 0.6261], ["Pt", "1c", 0.5, 0.5, 0.5], ["Sb", "1d", 0, 0, 0.5], ["Sb", "2g", 0, 0.5, 0.8757]], "relaxed_in": "r²SCAN", "starting_structure": "a calculated one from the Alexandria database"}, "ground_state": {"method": "r²SCAN", "program": "dft", "energy_above_hull_meV_per_atom": 69, "magnetic_order": "none"}, "notes_on_the_results": {"notes": ["By Löwdin's projections, Sb1's valence shell holds 1.56 s and 3.42 p electrons, of which the p orbital along the axis of Vzz holds 1.21 electrons, and the two across it 1.11 each on average; Sb2's valence shell holds 1.54 s and 3.49 p electrons, of which the p orbital along the axis of Vzz holds 1.14 electrons, and the two across it 1.17 each on average. These counts move charge from anions to cations, so they compare only between sites with like neighbours, and to about 0.03 electron. In our tests an imbalance of under 0.2 electron followed the gradient poorly. In a few test crystals an s electron was worth about −19 mm/s of shift, and a p electron +1."]}, "run_times": {"this_property": ["r²SCAN single point with electric field gradients (10 atoms, 1,620 k-points): 34 s on 16 vCPUs (AMD EPYC).", "r²SCAN single point with electric field gradients (10 atoms, 768 k-points): 63 s on 4 vCPUs (AMD EPYC).", "r²SCAN single point (10 atoms, 384 k-points): 54 s on 4 vCPUs (AMD EPYC).", "Together these used 17 vCPU-minutes."]}}